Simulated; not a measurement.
{"formula": "Ti2Rh6H", "space_group": "Fm-3m", "property": "electric field gradients and quadrupole couplings", "method": {"name": "r²SCAN", "program": "dft", "known_error": "In our tests on 74 crystals, 83 quadrupole couplings of various elements lay typically 10% from the measured ones, and within 25% four times in five, though small ones can be far off."}, "notes": ["The gradients are for atoms at rest. Vzz is the tensor's principal value of largest size.", "Our tests had no ²H."], "values": {"sites": {"Ti": {"Vzz_1e21_V_per_m2": 0.0}, "Rh": {"Vzz_1e21_V_per_m2": -2.23, "asymmetry": 0.0, "Vzz_axis": "along ⟨100⟩ (towards a neighbouring H)"}, "H": {"Vzz_1e21_V_per_m2": 0.0}}}, "structure": {"cell": {"a": 7.691}, "sites": [["Ti", "8c", 0.25, 0.25, 0.25], ["Rh", "24e", 0.2525, 0, 0], ["H", "4a", 0, 0, 0]], "relaxed_in": "r²SCAN", "starting_structure": "a calculated one, made by putting other elements into a structure from the Materials Project or the Crystallography Open Database and relaxing it with the learned potential PET-OMat"}, "ground_state": {"method": "r²SCAN", "program": "dft", "energy_above_hull_meV_per_atom": 0, "magnetic_order": "none"}, "notes_on_the_results": {"notes": ["Among the atoms of Rh, Vzz lies along 3 different directions.", "By Löwdin's projections, Rh's d orbitals hold 8.27 electrons, and dxy + dx²−y² − (dxz + dyz)/2 − dz² is +0.08, with z along the axis of Vzz. These counts move charge from anions to cations, so they compare only between sites with like neighbours, and to about 0.03 electron. A positive imbalance makes Vzz more positive, but uneven p orbitals, which aren't counted, often outweigh it."]}, "run_times": {"this_property": ["r²SCAN single point with electric field gradients, 2 runs (9 atoms): 22 s (12×12×12 k-mesh) and 28 s (15×15×15 k-mesh) on 4 vCPUs (Intel Xeon).", "r²SCAN single point (9 atoms, 9×9×9 k-mesh): 11 s on 4 vCPUs (Intel Xeon).", "Together these used 4.1 vCPU-minutes."]}}